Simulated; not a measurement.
{"material": "amorphous Si₆₂Na₂₅Al₁₃ oxide", "family": "silicate glasses and oxynitrides", "design": {"base": "Si", "second": "Al", "second_percent": 13, "third": "Na", "third_percent": 25, "fourth": null, "fourth_percent": 0, "nitrogen": 0}, "nominal_atomic_percent": {"Al": 5.08, "Na": 9.77, "O": 60.94, "Si": 24.22}, "method": "The learned potential PET-MAD-S 1.6 cooled 6 melts of about 100 atoms (starting temperature 4000 to 4400 K) at 89 to 96 K/ps, with its pressure corrected to DFT's, to 45% of their starting temperature, and then to 300 K in a few ps. r²SCAN+rVV10 then relaxed each glass's atoms and volume at 0 K. Springs kept the hot anions from pairing. So fast a quench leaves more disorder than a real glass has, and the composition may really crystallise or unmix. VASP then calculated the cells in r²SCAN+rVV10 at one k-point, without spin. A cell counts as relaxed if no force is over 0.15 eV/Å. A learned potential proposes how the ions follow a strain or a field, and directions in which it slides are pinned. That can leave one cell's modulus a fifth too high. The moduli are Voigt's averages, an upper bound. Neighbours are counted within 1.32 times the cation's usual distance to its three nearest anions, and their means are over the cations. The mean bond length averages each kind of bond's median. The formation energy is from the elements' crystals and molecules, whose runs had their own cutoff and k-meshes, with no correction. The electrons' responses are plain r²SCAN's. The spectrum is of independent electrons on a finer mesh, with the empty bands raised by HSE06's shift. Tauc's line is fitted where α is 30,000 to 200,000 per cm, and no gap is given where it ends well below the cells' lowest transitions. The index is at 633 nm, from ε∞ in a finite field, with that spectrum's dispersion.", "check_against_measurements": {"summary": "Against measurements on dense films and bulk glasses of oxides and oxynitrides, this method's mean error, and its root-mean-square error in a change, were: density 1% low and 5% (45 cases); Young's modulus 18% low and 21% (29 cases); index 1% high and 3% (34 cases); dielectric constant κ 3% low and 37% (76 cases); Tauc gap 13% low and 23% (31 cases, and 1 with no value). Over amorphous materials of all sorts, they were 1% high and 2% for 50 bond lengths, and 1% high and 13% for 53 coordination numbers. No formation energy or thermal conductivity was compared.", "properties": {"density": {"bar": "met", "least_change_taken_as_resolved": "12%"}, "Young's modulus": {"bar": "missed, with an error in a change of 21% (23% among films), against a bar of 11% and 64% for predicting no change", "least_change_taken_as_resolved": "26%"}, "refractive index": {"bar": "missed, with an error in a change of 4.1% among films, against a bar of 3.5% and 19% for predicting no change", "least_change_taken_as_resolved": "7%"}, "dielectric constant κ": {"bar": "missed, with an error in a change of 37% (45% among films), against a bar of 15% and 90% for predicting no change", "least_change_taken_as_resolved": "57%"}, "Tauc gap": {"bar": "missed, with an error in a change of 23%, against a bar of 9% and 39% for predicting no change", "least_change_taken_as_resolved": "26%"}, "mean bond length": {"bar": "missed, with an error in a change of 2.7% among films, against a bar of 2% and 22% for predicting no change", "least_change_taken_as_resolved": "4%"}, "mean coordination number": {"bar": "missed, with an error in a change of 13% (15% among films), against a bar of 10% and 69% for predicting no change", "least_change_taken_as_resolved": "17%"}}}, "density_g_per_cm3": {"mean": 2.395, "standard_error": 0.042, "cells": 6}, "youngs_modulus_gpa": {"mean": 60.333, "standard_error": 4.061, "cells": 6}, "refractive_index": {"mean": 1.507, "standard_error": 0.008, "cells": 4}, "static_dielectric_constant": {"mean": 5.571, "standard_error": 0.118, "cells": 4}, "tauc_gap_ev": {"mean": 6.236, "standard_error": 0.097, "cells": 4}, "mean_coordination": {"mean": 4.266, "standard_error": 0.042, "cells": 6}, "mean_bond_length_angstrom": {"mean": 1.876, "standard_error": 0.009, "cells": 6}, "formation_energy_ev_per_atom": {"mean": -2.894, "standard_error": 0.007, "cells": 6}, "reuss_lower_bound_on_youngs_modulus_gpa": 53.834, "neighbours": {"Al": {"O": {"number": 4.167, "median_distance_angstrom": 1.761}}, "Na": {"O": {"number": 4.966, "median_distance_angstrom": 2.431}}, "O": {"Al": {"number": 0.343, "median_distance_angstrom": 1.761}, "Na": {"number": 0.791, "median_distance_angstrom": 2.431}, "Si": {"number": 1.596, "median_distance_angstrom": 1.626}}, "Si": {"O": {"number": 4.007, "median_distance_angstrom": 1.626}}}, "spectrum": {"note": "Near and below the gap it includes the defect states that so fast a quench leaves.", "photon_energy_ev": [5.2, 5.7, 6.2, 6.7, 7.2, 7.7, 8.2, 8.7, 9.2], "epsilon_2": [0.002, 0.009, 0.041, 0.086, 0.142, 0.229, 0.374, 0.542, 0.728]}, "notes_on_the_results": {"remarks": ["HSE06's highest filled and lowest empty levels at Γ, which may be a defect's, lie 5.00, 4.78, 5.56, 5.19 eV apart in the cells. It puts the six levels on each side of the gap 1.07 eV further apart, on average, than r²SCAN does.", "Tauc's line is fitted to the cells' mean r²SCAN spectrum of independent electrons, raised by that much, where α is 30,000 to 200,000 cm⁻¹. α first reaches 10,000 cm⁻¹ at 6.45 eV and 100,000 cm⁻¹ at 8.40 eV.", "The cells' own indices are 1.518, 1.483, 1.509, 1.517, and those cells' mean density is 2.446 g/cm³."]}, "run_times": ["melt and quench on the learned potential PET-MAD-S 1.6 (with VASP's single points, to correct its pressure), 6 runs (97 to 104 atoms): 5,758 to 8,259 s each on 4 vCPUs (AMD EPYC).", "r²SCAN+rVV10 relaxation in VASP, 6 runs (97 to 104 atoms): 707 to 5,984 s each on 16 vCPUs (AMD EPYC, Intel Xeon).", "r²SCAN response to a field in VASP, 4 runs (98 to 104 atoms): 1,152 to 1,561 s each on 16 vCPUs (AMD EPYC).", "r²SCAN+rVV10 force constants in VASP, 4 runs (98 to 104 atoms): 1,080 to 1,692 s each on 16 vCPUs (AMD EPYC).", "r²SCAN+rVV10 elastic constants in VASP, 6 runs (97 to 104 atoms): 1,643 to 2,163 s each on 16 vCPUs (AMD EPYC, Intel Xeon).", "HSE06 levels in VASP, 4 runs (98 to 104 atoms): 97 to 210 s each on 16 vCPUs (AMD EPYC, Intel Xeon).", "r²SCAN optical spectrum in VASP, 4 runs (98 to 104 atoms): 419 to 712 s each on 16 vCPUs (AMD EPYC, Intel Xeon).", "r²SCAN response to a field in VASP (again, by damped steps, as the Born charges had missed their sum rule), 2 runs (98 to 102 atoms): 1,530 to 2,074 s each on 16 vCPUs (AMD EPYC)."]}